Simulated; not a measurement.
{"formula": "C20H24N2O10", "space_group": "P-1", "property": "refractive index and optical absorption", "method": {"name": "r²SCAN+rVV10 by independent particles, moved to HSE06's gap, without excitons, local fields, phonons or spin–orbit coupling", "program": "dft", "known_error": "In our tests on three crystals of molecules or rare-gas atoms the refractive index was 6 to 9% too high, partly because their relaxed cells are denser than the measured ones."}, "notes": ["Local fields, which are strong in a molecule or a molecular ion, would lower the index most along its bonds, and can halve the birefringence, though they hardly changed a carbonate's.", "The onsets rest on HSE06's gap, which is too narrow in such crystals, and leave out excitons, which lower a real edge and so take back much of that error, or reverse it. In our two tests, that gap lay 0.3 and 0.4 eV above the measured edge of absorption.", "Coordinates of k are in the reciprocal axes of the conventional cell.", "The remaining notes are on the crystal's structure and ground state.", "In a crystal of molecules, the gap in r²SCAN+rVV10 was typically 35 to 45% narrower than by G₀W₀ in our tests."], "caution": "The crystal's structure or ground state is in some doubt; see the notes after the results.", "structure": {"cell": {"a": 5.902, "b": 8.121, "c": 9.7, "alpha": 91.96, "beta": 95.1, "gamma": 89.95}, "sites": [["C", "2i", 0.0251, 0.2836, 0.1135], ["C", "2i", 0.0737, 0.8088, 0.1481], ["C", "2i", 0.065, 0.2792, 0.9714], ["C", "2i", 0.1756, 0.3754, 0.2053], ["C", "2i", 0.1643, 0.7957, 0.8183], ["C", "2i", 0.2502, 0.3662, 0.9314], ["C", "2i", 0.2835, 0.0766, 0.4682], ["C", "2i", 0.3615, 0.457, 0.1636], ["C", "2i", 0.4032, 0.455, 0.024], ["C", "2i", 0.4163, 0.1041, 0.6071], ["H", "2i", 0.1421, 0.3844, 0.313], ["H", "2i", 0.1991, 0.5505, 0.5959], ["H", "2i", 0.1722, 0.9693, 0.4674], ["H", "2i", 0.1819, 0.1849, 0.4429], ["H", "2i", 0.2569, 0.9204, -0.0062], ["H", "2i", 0.2681, 0.3633, 0.8213], ["H", "2i", 0.3461, 0.0123, 0.2632], ["H", "2i", 0.3406, 0.5393, 0.4728], ["H", "2i", 0.2993, 0.1229, 0.6868], ["H", "2i", 0.4719, 0.5234, 0.2415], ["H", "2i", 0.4699, 0.7899, 0.3913], ["H", "2i", 0.4524, 0.8609, 0.6566], ["O", "2i", 0.0445, 0.7753, 0.2683], ["O", "2i", 0.1931, 0.7562, 0.6959], ["O", "2i", 0.2162, 0.921, 0.1199], ["O", "2i", 0.2776, 0.4713, 0.5396], ["O", "2i", 0.2938, 0.9059, 0.8835], ["N", "2i", 0.4392, 0.0416, 0.3584]], "relaxed_in": "r²SCAN+rVV10", "starting_structure": "a measured one from the Crystallography Open Database"}, "values": {"refractive_index_at_long_wavelengths": 1.8, "electronic_permittivity": 3.25, "refractive_index_at_589_nm": 1.88, "refractive_index_at_589_nm_by_polarisation": {"at 37° from b": 1.54, "at 26° from c": 1.91, "at 37° from a": 2.14}, "birefringence_at_long_wavelengths": 0.475, "birefringence_at_589_nm": 0.605, "abbe_number": 12, "onset_of_direct_absorption_at_1_per_μm_eV": 3.55, "onset_above_band_gap_eV": 0.47, "onset_of_direct_absorption_at_10_per_μm_eV": 3.55, "direct_absorption_at_589_nm_per_μm": 0, "efficiency_of_an_ideal_solar_cell_0.5_μm_thick_by_direct_absorption_percent": 0.9}, "ground_state": {"method": "r²SCAN+rVV10", "program": "dft", "energy_above_hull_meV_per_atom": 153, "magnetic_order": "none"}, "notes_on_the_results": {"notes": ["Every transition is moved up by 0.65 eV, which makes the least direct gap 3.55 eV, as in HSE06. The band gap in HSE06 is 3.08 eV, and without phonons nothing is absorbed between the two.", "The transition across r²SCAN+rVV10's least direct gap, at a point near k = (0.14, 0.22, 0.08), is allowed: its Kane energy 2|p|²/m is 1.83 eV, as a mean over polarisations.", "Some polarisation reaches 1 per μm at 3.55 eV, and at 4.40 eV all of them do, a spread of 0.85 eV. The first polarisation lies at 36° from a and the last at 43° from a, 76° apart.", "Up to 11 eV, the mean ε₂, smoothed by 0.1 eV, has 6 peaks, of which the lowest in energy and the most prominent are 4.7 at 3.7 eV, 2.1 at 5.1 eV, 1.9 at 6.1 eV and 1.4 at 8.0 eV.", "Sunlight (AM1.5G) offers 1.5 mA/cm² above the band gap of 3.08 eV, of which a film 500 nm thick on a mirror, with no reflection at its front, absorbs 0.4 by direct transitions. With only the radiative loss of a perfect absorber with that gap, a film's efficiency would be 0.9%. With so indirect a gap a real film also absorbs with a phonon's help, as silicon does, and could be far more efficient.", "The remaining notes are on the crystal's structure and ground state.", "The crystal's relaxation moved far from the starting structure.", "Its volume ends 7% smaller than in the measured structure from which it began. The calculation leaves out thermal and zero-point expansion."]}, "run_times": {"this_property": ["HSE06 single point with band energies (56 atoms, 24 k-points, bands at 5 k-points): 32 s on 32 vCPUs (AMD EPYC).", "r²SCAN+rVV10 single point with independent-particle optics (56 atoms, 40 k-points, 209 bands, k·p interpolation between the k-points): 43 s on 16 vCPUs (AMD EPYC).", "r²SCAN+rVV10 single point with independent-particle optics (56 atoms, 40 k-points, 1 k-point for the optics, 75 empty bands): 24 s on 16 vCPUs (AMD EPYC).", "Together these used 35 vCPU-minutes."]}}